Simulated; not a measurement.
{"series": "CH₃OH splitting across the bonds of borophosphosilicate glass with three B and two P to 14 Si", "what_changes": "the bond", "about": "These values are gathered from the members' own records, and the series may have further members that aren't given here. A pair of members is compared in the methods that have both. The methods disagree on it if two put it in opposite orders, each by more than any stated margin, and it's otherwise too close to tell if one is within that margin. Signs are counted likewise. A percentage is null where the mean size is within the margin. Agreement between methods doesn't show that they're right.", "quantities": [{"quantity": "the lowest top over the free gas, in eV", "methods_and_checks": ["Plane-wave PAW DFT in VASP 6.6.1, at Γ, in periodic amorphous cells with no surface, which a learned potential quenched or annealed and DFT relaxed. The learned potential PET-MAD searched the bonds, and r²SCAN+rVV10 repeated a few. The other methods are single points at its structures. A molecule H–Y splits across a bond M–X, to give M–Y and X–H. It reacts, with no second one to help it, and energies have no zero-point term. A top is a path's highest saddle, and its barrier counts from the lowest minimum found before it, inside the film. A lowest value is among the few bonds that DFT repeated, and a typical one is a mean over about three near the potential's median. Energies over the free gas include the strain of making room in a cell of fixed volume, which a surface would spare, and which can outweigh the bonds' own energies in a dense film or for a large molecule. At a metal, Y usually ends among several cations, of which M is only one and needn't be the nearest, so a film's different bonds can give much the same products. In a silicate X may have no second Si, so that the reaction there cuts no bridge between two Si. These reactions missed our thin check against measurements: the lowest energies of reaction were about 1.1 eV (530%) too low, the measured ones lay between our lowest and typical ones, and one of three orders was wrong. In small molecules all four functionals put such tops about 0.2 eV (15%) under CCSD(T)'s, so their agreement doesn't bound the error. A typical value is also unsure by about 0.2 eV (11 to 27%), from the choice of bonds. In films with a metal, a harder search moved values by up to 0.4 eV (about half their size), and a large molecule's typical ones by far more."], "members": [{"member": "B–O", "r²SCAN+rVV10": 0.3, "r²SCAN": 0.67, "rev-vdW-DF2": 0.31, "PBE0-D3(BJ)": 0.4}, {"member": "P–O", "note": "The path's stretches weren't all joined by saddles' own descents, so it may have a further hump.", "r²SCAN+rVV10": 0.64, "r²SCAN": 1.01, "rev-vdW-DF2": 0.69, "PBE0-D3(BJ)": 0.77}, {"member": "Si–O", "note": "With the gas taken from the path's start, the film relaxes to a form 0.16 eV over its first, so energies over the bare film may be too high by as much, and the barrier off by as much. The path's stretches weren't all joined by saddles' own descents, so it may have a further hump.", "r²SCAN+rVV10": 0.02, "r²SCAN": 0.44, "rev-vdW-DF2": 0.06, "PBE0-D3(BJ)": 0.11}], "agreement": {"margin": 0.1, "all methods": {"on_each_member's_sign": {"agree": 2, "disagree": 0, "too_close_to_tell": 1}, "on_each_pair's_order": {"agree": 3, "disagree": 0}}, "r²SCAN against r²SCAN+rVV10": {"on_each_member's_sign": {"agree": 2, "disagree": 0, "too_close_to_tell": 1}, "on_each_pair's_order": {"agree": 3, "disagree": 0}, "mean_difference": 0.387, "mean_absolute_difference_as_percent_of_the_mean_size": 120.8, "mean_absolute_difference_in_changes_between_members_as_percent_of_their_mean_size": 8.1}, "rev-vdW-DF2 against r²SCAN+rVV10": {"on_each_member's_sign": {"agree": 2, "disagree": 0, "too_close_to_tell": 1}, "on_each_pair's_order": {"agree": 3, "disagree": 0}, "mean_difference": 0.0333, "mean_absolute_difference_as_percent_of_the_mean_size": 10.4, "mean_absolute_difference_in_changes_between_members_as_percent_of_their_mean_size": 6.5}, "PBE0-D3(BJ) against r²SCAN+rVV10": {"on_each_member's_sign": {"agree": 2, "disagree": 0, "too_close_to_tell": 1}, "on_each_pair's_order": {"agree": 3, "disagree": 0}, "mean_difference": 0.107, "mean_absolute_difference_as_percent_of_the_mean_size": 33.3, "mean_absolute_difference_in_changes_between_members_as_percent_of_their_mean_size": 6.5}}}, {"quantity": "the barrier at the bond with the lowest top, in eV", "methods_and_checks": ["Plane-wave PAW DFT in VASP 6.6.1, at Γ, in periodic amorphous cells with no surface, which a learned potential quenched or annealed and DFT relaxed. The learned potential PET-MAD searched the bonds, and r²SCAN+rVV10 repeated a few. The other methods are single points at its structures. A molecule H–Y splits across a bond M–X, to give M–Y and X–H. It reacts, with no second one to help it, and energies have no zero-point term. A top is a path's highest saddle, and its barrier counts from the lowest minimum found before it, inside the film. A lowest value is among the few bonds that DFT repeated, and a typical one is a mean over about three near the potential's median. Energies over the free gas include the strain of making room in a cell of fixed volume, which a surface would spare, and which can outweigh the bonds' own energies in a dense film or for a large molecule. At a metal, Y usually ends among several cations, of which M is only one and needn't be the nearest, so a film's different bonds can give much the same products. In a silicate X may have no second Si, so that the reaction there cuts no bridge between two Si. These reactions missed our thin check against measurements: the lowest energies of reaction were about 1.1 eV (530%) too low, the measured ones lay between our lowest and typical ones, and one of three orders was wrong. In small molecules all four functionals put such tops about 0.2 eV (15%) under CCSD(T)'s, so their agreement doesn't bound the error. A typical value is also unsure by about 0.2 eV (11 to 27%), from the choice of bonds. In films with a metal, a harder search moved values by up to 0.4 eV (about half their size), and a large molecule's typical ones by far more."], "members": [{"member": "B–O", "r²SCAN+rVV10": 0.98, "r²SCAN": 0.98, "rev-vdW-DF2": 0.91, "PBE0-D3(BJ)": 0.99}, {"member": "P–O", "note": "The path's stretches weren't all joined by saddles' own descents, so it may have a further hump.", "r²SCAN+rVV10": 1.31, "r²SCAN": 1.32, "rev-vdW-DF2": 1.24, "PBE0-D3(BJ)": 1.34}, {"member": "Si–O", "note": "With the gas taken from the path's start, the film relaxes to a form 0.16 eV over its first, so energies over the bare film may be too high by as much, and the barrier off by as much. The path's stretches weren't all joined by saddles' own descents, so it may have a further hump.", "r²SCAN+rVV10": 0.64, "r²SCAN": 0.66, "rev-vdW-DF2": 0.6, "PBE0-D3(BJ)": 0.65}], "agreement": {"margin": 0.1, "all methods": {"on_each_member's_sign": {"agree": 3, "disagree": 0}, "on_each_pair's_order": {"agree": 3, "disagree": 0}}, "r²SCAN against r²SCAN+rVV10": {"on_each_member's_sign": {"agree": 3, "disagree": 0}, "on_each_pair's_order": {"agree": 3, "disagree": 0}, "mean_difference": 0.01, "mean_absolute_difference_as_percent_of_the_mean_size": 1.0, "mean_absolute_difference_in_changes_between_members_as_percent_of_their_mean_size": 3.0}, "rev-vdW-DF2 against r²SCAN+rVV10": {"on_each_member's_sign": {"agree": 3, "disagree": 0}, "on_each_pair's_order": {"agree": 3, "disagree": 0}, "mean_difference": -0.06, "mean_absolute_difference_as_percent_of_the_mean_size": 6.1, "mean_absolute_difference_in_changes_between_members_as_percent_of_their_mean_size": 4.5}, "PBE0-D3(BJ) against r²SCAN+rVV10": {"on_each_member's_sign": {"agree": 3, "disagree": 0}, "on_each_pair's_order": {"agree": 3, "disagree": 0}, "mean_difference": 0.0167, "mean_absolute_difference_as_percent_of_the_mean_size": 1.7, "mean_absolute_difference_in_changes_between_members_as_percent_of_their_mean_size": 3.0}}}, {"quantity": "the lowest energy of reaction, in eV", "methods_and_checks": ["Plane-wave PAW DFT in VASP 6.6.1, at Γ, in periodic amorphous cells with no surface, which a learned potential quenched or annealed and DFT relaxed. The learned potential PET-MAD searched the bonds, and r²SCAN+rVV10 repeated a few. The other methods are single points at its structures. A molecule H–Y splits across a bond M–X, to give M–Y and X–H. It reacts, with no second one to help it, and energies have no zero-point term. A top is a path's highest saddle, and its barrier counts from the lowest minimum found before it, inside the film. A lowest value is among the few bonds that DFT repeated, and a typical one is a mean over about three near the potential's median. Energies over the free gas include the strain of making room in a cell of fixed volume, which a surface would spare, and which can outweigh the bonds' own energies in a dense film or for a large molecule. At a metal, Y usually ends among several cations, of which M is only one and needn't be the nearest, so a film's different bonds can give much the same products. In a silicate X may have no second Si, so that the reaction there cuts no bridge between two Si. These reactions missed our thin check against measurements: the lowest energies of reaction were about 1.1 eV (530%) too low, the measured ones lay between our lowest and typical ones, and one of three orders was wrong. In small molecules all four functionals put such tops about 0.2 eV (15%) under CCSD(T)'s, so their agreement doesn't bound the error. A typical value is also unsure by about 0.2 eV (11 to 27%), from the choice of bonds. In films with a metal, a harder search moved values by up to 0.4 eV (about half their size), and a large molecule's typical ones by far more."], "members": [{"member": "B–O", "r²SCAN+rVV10": -0.95, "r²SCAN": -0.55, "rev-vdW-DF2": -0.77, "PBE0-D3(BJ)": -0.9}, {"member": "P–O", "r²SCAN+rVV10": -0.83, "r²SCAN": -0.44, "rev-vdW-DF2": -0.67, "PBE0-D3(BJ)": -0.69}, {"member": "Si–O", "r²SCAN+rVV10": -0.74, "r²SCAN": -0.35, "rev-vdW-DF2": -0.58, "PBE0-D3(BJ)": -0.64}], "agreement": {"margin": 0.1, "all methods": {"on_each_member's_sign": {"agree": 3, "disagree": 0}, "on_each_pair's_order": {"agree": 1, "disagree": 0, "too_close_to_tell": 2}}, "r²SCAN against r²SCAN+rVV10": {"on_each_member's_sign": {"agree": 3, "disagree": 0}, "on_each_pair's_order": {"agree": 2, "disagree": 0, "too_close_to_tell": 1}, "mean_difference": 0.393, "mean_absolute_difference_as_percent_of_the_mean_size": 46.8, "mean_absolute_difference_in_changes_between_members_as_percent_of_their_mean_size": 4.8}, "rev-vdW-DF2 against r²SCAN+rVV10": {"on_each_member's_sign": {"agree": 3, "disagree": 0}, "on_each_pair's_order": {"agree": 1, "disagree": 0, "too_close_to_tell": 2}, "mean_difference": 0.167, "mean_absolute_difference_as_percent_of_the_mean_size": 19.8, "mean_absolute_difference_in_changes_between_members_as_percent_of_their_mean_size": 9.5}, "PBE0-D3(BJ) against r²SCAN+rVV10": {"on_each_member's_sign": {"agree": 3, "disagree": 0}, "on_each_pair's_order": {"agree": 2, "disagree": 0, "too_close_to_tell": 1}, "mean_difference": 0.0967, "mean_absolute_difference_as_percent_of_the_mean_size": 11.5, "mean_absolute_difference_in_changes_between_members_as_percent_of_their_mean_size": 42.9}}}, {"quantity": "a typical top over the free gas, in eV", "methods_and_checks": ["Plane-wave PAW DFT in VASP 6.6.1, at Γ, in periodic amorphous cells with no surface, which a learned potential quenched or annealed and DFT relaxed. The learned potential PET-MAD searched the bonds, and r²SCAN+rVV10 repeated a few. The other methods are single points at its structures. A molecule H–Y splits across a bond M–X, to give M–Y and X–H. It reacts, with no second one to help it, and energies have no zero-point term. A top is a path's highest saddle, and its barrier counts from the lowest minimum found before it, inside the film. A lowest value is among the few bonds that DFT repeated, and a typical one is a mean over about three near the potential's median. Energies over the free gas include the strain of making room in a cell of fixed volume, which a surface would spare, and which can outweigh the bonds' own energies in a dense film or for a large molecule. At a metal, Y usually ends among several cations, of which M is only one and needn't be the nearest, so a film's different bonds can give much the same products. In a silicate X may have no second Si, so that the reaction there cuts no bridge between two Si. These reactions missed our thin check against measurements: the lowest energies of reaction were about 1.1 eV (530%) too low, the measured ones lay between our lowest and typical ones, and one of three orders was wrong. In small molecules all four functionals put such tops about 0.2 eV (15%) under CCSD(T)'s, so their agreement doesn't bound the error. A typical value is also unsure by about 0.2 eV (11 to 27%), from the choice of bonds. In films with a metal, a harder search moved values by up to 0.4 eV (about half their size), and a large molecule's typical ones by far more."], "members": [{"member": "B–O", "note": "It's over 3 bonds. M and X stay bonded at 1 of them. A doubt at one of them: It isn't known whether the film goes back to what it was once the gas is taken away.", "r²SCAN+rVV10": 1.19, "r²SCAN": 1.61, "rev-vdW-DF2": 1.29, "PBE0-D3(BJ)": 1.32}, {"member": "P–O", "note": "It's over 3 bonds. A doubt at one of them: The path's stretches weren't all joined by saddles' own descents, so it may have a further hump. A doubt at one of them: The path's stretches weren't all joined by saddles' own descents, so it may have a further hump.", "r²SCAN+rVV10": 1.39, "r²SCAN": 1.8, "rev-vdW-DF2": 1.39, "PBE0-D3(BJ)": 1.57}, {"member": "Si–O", "note": "It's over 3 bonds. A doubt at one of them: The path's stretches weren't all joined by saddles' own descents, so it may have a further hump.", "r²SCAN+rVV10": 1.64, "r²SCAN": 2.05, "rev-vdW-DF2": 1.73, "PBE0-D3(BJ)": 1.76}], "agreement": {"margin": 0.1, "all methods": {"on_each_member's_sign": {"agree": 3, "disagree": 0}, "on_each_pair's_order": {"agree": 2, "disagree": 0, "too_close_to_tell": 1}}, "r²SCAN against r²SCAN+rVV10": {"on_each_member's_sign": {"agree": 3, "disagree": 0}, "on_each_pair's_order": {"agree": 3, "disagree": 0}, "mean_difference": 0.413, "mean_absolute_difference_as_percent_of_the_mean_size": 29.4, "mean_absolute_difference_in_changes_between_members_as_percent_of_their_mean_size": 2.2}, "rev-vdW-DF2 against r²SCAN+rVV10": {"on_each_member's_sign": {"agree": 3, "disagree": 0}, "on_each_pair's_order": {"agree": 2, "disagree": 0, "too_close_to_tell": 1}, "mean_difference": 0.0633, "mean_absolute_difference_as_percent_of_the_mean_size": 4.5, "mean_absolute_difference_in_changes_between_members_as_percent_of_their_mean_size": 22.2}, "PBE0-D3(BJ) against r²SCAN+rVV10": {"on_each_member's_sign": {"agree": 3, "disagree": 0}, "on_each_pair's_order": {"agree": 3, "disagree": 0}, "mean_difference": 0.143, "mean_absolute_difference_as_percent_of_the_mean_size": 10.2, "mean_absolute_difference_in_changes_between_members_as_percent_of_their_mean_size": 13.3}}}, {"quantity": "a typical barrier, in eV", "methods_and_checks": ["Plane-wave PAW DFT in VASP 6.6.1, at Γ, in periodic amorphous cells with no surface, which a learned potential quenched or annealed and DFT relaxed. The learned potential PET-MAD searched the bonds, and r²SCAN+rVV10 repeated a few. The other methods are single points at its structures. A molecule H–Y splits across a bond M–X, to give M–Y and X–H. It reacts, with no second one to help it, and energies have no zero-point term. A top is a path's highest saddle, and its barrier counts from the lowest minimum found before it, inside the film. A lowest value is among the few bonds that DFT repeated, and a typical one is a mean over about three near the potential's median. Energies over the free gas include the strain of making room in a cell of fixed volume, which a surface would spare, and which can outweigh the bonds' own energies in a dense film or for a large molecule. At a metal, Y usually ends among several cations, of which M is only one and needn't be the nearest, so a film's different bonds can give much the same products. In a silicate X may have no second Si, so that the reaction there cuts no bridge between two Si. These reactions missed our thin check against measurements: the lowest energies of reaction were about 1.1 eV (530%) too low, the measured ones lay between our lowest and typical ones, and one of three orders was wrong. In small molecules all four functionals put such tops about 0.2 eV (15%) under CCSD(T)'s, so their agreement doesn't bound the error. A typical value is also unsure by about 0.2 eV (11 to 27%), from the choice of bonds. In films with a metal, a harder search moved values by up to 0.4 eV (about half their size), and a large molecule's typical ones by far more."], "members": [{"member": "B–O", "note": "It's over 3 bonds. M and X stay bonded at 1 of them. A doubt at one of them: It isn't known whether the film goes back to what it was once the gas is taken away.", "r²SCAN+rVV10": 1.62, "r²SCAN": 1.64, "rev-vdW-DF2": 1.55, "PBE0-D3(BJ)": 1.66}, {"member": "P–O", "note": "It's over 3 bonds. A doubt at one of them: The path's stretches weren't all joined by saddles' own descents, so it may have a further hump. A doubt at one of them: The path's stretches weren't all joined by saddles' own descents, so it may have a further hump.", "r²SCAN+rVV10": 1.95, "r²SCAN": 1.97, "rev-vdW-DF2": 1.8, "PBE0-D3(BJ)": 2.01}, {"member": "Si–O", "note": "It's over 3 bonds. A doubt at one of them: The path's stretches weren't all joined by saddles' own descents, so it may have a further hump.", "r²SCAN+rVV10": 1.63, "r²SCAN": 1.63, "rev-vdW-DF2": 1.55, "PBE0-D3(BJ)": 1.62}], "agreement": {"margin": 0.1, "all methods": {"on_each_member's_sign": {"agree": 3, "disagree": 0}, "on_each_pair's_order": {"agree": 2, "disagree": 0, "too_close_to_tell": 1}}, "r²SCAN against r²SCAN+rVV10": {"on_each_member's_sign": {"agree": 3, "disagree": 0}, "on_each_pair's_order": {"agree": 2, "disagree": 0, "too_close_to_tell": 1}, "mean_difference": 0.0133, "mean_absolute_difference_as_percent_of_the_mean_size": 0.8, "mean_absolute_difference_in_changes_between_members_as_percent_of_their_mean_size": 6.1}, "rev-vdW-DF2 against r²SCAN+rVV10": {"on_each_member's_sign": {"agree": 3, "disagree": 0}, "on_each_pair's_order": {"agree": 2, "disagree": 0, "too_close_to_tell": 1}, "mean_difference": -0.1, "mean_absolute_difference_as_percent_of_the_mean_size": 5.8, "mean_absolute_difference_in_changes_between_members_as_percent_of_their_mean_size": 24.2}, "PBE0-D3(BJ) against r²SCAN+rVV10": {"on_each_member's_sign": {"agree": 3, "disagree": 0}, "on_each_pair's_order": {"agree": 2, "disagree": 0, "too_close_to_tell": 1}, "mean_difference": 0.03, "mean_absolute_difference_as_percent_of_the_mean_size": 2.1, "mean_absolute_difference_in_changes_between_members_as_percent_of_their_mean_size": 21.2}}}, {"quantity": "a typical energy of reaction, in eV", "methods_and_checks": ["Plane-wave PAW DFT in VASP 6.6.1, at Γ, in periodic amorphous cells with no surface, which a learned potential quenched or annealed and DFT relaxed. The learned potential PET-MAD searched the bonds, and r²SCAN+rVV10 repeated a few. The other methods are single points at its structures. A molecule H–Y splits across a bond M–X, to give M–Y and X–H. It reacts, with no second one to help it, and energies have no zero-point term. A top is a path's highest saddle, and its barrier counts from the lowest minimum found before it, inside the film. A lowest value is among the few bonds that DFT repeated, and a typical one is a mean over about three near the potential's median. Energies over the free gas include the strain of making room in a cell of fixed volume, which a surface would spare, and which can outweigh the bonds' own energies in a dense film or for a large molecule. At a metal, Y usually ends among several cations, of which M is only one and needn't be the nearest, so a film's different bonds can give much the same products. In a silicate X may have no second Si, so that the reaction there cuts no bridge between two Si. These reactions missed our thin check against measurements: the lowest energies of reaction were about 1.1 eV (530%) too low, the measured ones lay between our lowest and typical ones, and one of three orders was wrong. In small molecules all four functionals put such tops about 0.2 eV (15%) under CCSD(T)'s, so their agreement doesn't bound the error. A typical value is also unsure by about 0.2 eV (11 to 27%), from the choice of bonds. In films with a metal, a harder search moved values by up to 0.4 eV (about half their size), and a large molecule's typical ones by far more."], "members": [{"member": "B–O", "note": "It's over 3 bonds. M and X stay bonded at 1 of them. A doubt at one of them: It isn't known whether the film goes back to what it was once the gas is taken away.", "r²SCAN+rVV10": -0.08, "r²SCAN": 0.33, "rev-vdW-DF2": 0.07, "PBE0-D3(BJ)": 0.08}, {"member": "P–O", "note": "It's over 3 bonds. ", "r²SCAN+rVV10": -0.4, "r²SCAN": 0.01, "rev-vdW-DF2": -0.23, "PBE0-D3(BJ)": -0.25}, {"member": "Si–O", "note": "It's over 3 bonds.", "r²SCAN+rVV10": 0.41, "r²SCAN": 0.84, "rev-vdW-DF2": 0.5, "PBE0-D3(BJ)": 0.57}], "agreement": {"margin": 0.1, "all methods": {"on_each_member's_sign": {"agree": 1, "disagree": 0, "too_close_to_tell": 2}, "on_each_pair's_order": {"agree": 3, "disagree": 0}}, "r²SCAN against r²SCAN+rVV10": {"on_each_member's_sign": {"agree": 1, "disagree": 0, "too_close_to_tell": 2}, "on_each_pair's_order": {"agree": 3, "disagree": 0}, "mean_difference": 0.417, "mean_absolute_difference_as_percent_of_the_mean_size": 140.4, "mean_absolute_difference_in_changes_between_members_as_percent_of_their_mean_size": 2.5}, "rev-vdW-DF2 against r²SCAN+rVV10": {"on_each_member's_sign": {"agree": 2, "disagree": 0, "too_close_to_tell": 1}, "on_each_pair's_order": {"agree": 3, "disagree": 0}, "mean_difference": 0.137, "mean_absolute_difference_as_percent_of_the_mean_size": 46.1, "mean_absolute_difference_in_changes_between_members_as_percent_of_their_mean_size": 9.9}, "PBE0-D3(BJ) against r²SCAN+rVV10": {"on_each_member's_sign": {"agree": 2, "disagree": 0, "too_close_to_tell": 1}, "on_each_pair's_order": {"agree": 3, "disagree": 0}, "mean_difference": 0.157, "mean_absolute_difference_as_percent_of_the_mean_size": 52.8, "mean_absolute_difference_in_changes_between_members_as_percent_of_their_mean_size": 1.2}}}]}